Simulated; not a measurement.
{"formula": "Rb3LiCa2F9", "space_group": "P-3m1", "property": "relaxed structure and formation energy", "method": {"name": "r²SCAN", "program": "dft", "known_error": "On oxides and halides in our tests, it missed measured formation enthalpies by 0.07 eV per atom and volumes by 1% on average. Its competing phases and elements may have used any of our builds. Put on one zero, their energies agreed within 0.13 meV per atom in nine of ten, but about one magnetic run in fifty ended in another state."}, "notes": ["A learned potential took the relaxation's first steps, and DFT finished it. No distortion of lower symmetry was looked for, except any that an order of spins or orbitals brings, so the crystal may be unstable against one.", "The hull is built from a list of measured and predicted phases of these elements, in the same method. Most of those were relaxed by a learned potential and then loosely by DFT, which in a few left the potential's cell as it was.", "The states at the Fermi level are averaged over about 0.1 eV.", "A label such as Rb1 counts that element's sites, in the structure's order.", "The formation energy is relative to bcc Rb, bcc Li, fcc Ca and F₂ molecules.", "Our list of phases has no other structure of this formula, so none was compared.", "r²SCAN can give a metal moments that are too large, or that the real one lacks, and can choose the wrong order."], "caution": "Some of these results are doubtful; see the notes after them.", "values": {"formation_energy_eV_per_atom": -3.246, "energy_above_hull_meV_per_atom": 66, "cohesive_energy_eV_per_atom": 4.31, "band_gap_eV": 0.0, "states_at_fermi_level_per_eV_per_atom": 0.72, "unenhanced_sommerfeld_coefficient_mJ_per_K2_per_mol_of_atoms": 1.69, "density_g_per_cm3": 3.52, "volume_Å3_per_atom": 16.19, "magnetic_order": "ferromagnetic", "kind_of_order_is_decided_in_this_method": false, "net_moment_μB_per_formula_unit": 1.0, "dimensions_of_bonding": 3, "is_polar": false, "nearest_neighbours_Å": {"Li–F": 2.05, "Ca–F": 2.21, "Rb–F": 3.0}, "neighbours": {"Rb1": "12 F (6 at 3.05 and 6 at 3.09 Å) [RbF₁₂ cuboctahedron]", "Rb2": "12 F (3 at 3.00, 6 at 3.05 and 3 at 3.11 Å) [RbF₁₂ cuboctahedron]", "Li": "6 F at 2.05 Å [LiF₆ octahedron]", "Ca": "6 F (3 at 2.21 and 3 at 2.23 Å) [CaF₆ octahedron]", "F1": "2 Ca at 2.21 Å (180° apart) and 4 Rb (2 at 3.05 and 2 at 3.11 Å)", "F2": "1 Li at 2.05 Å, 1 Ca at 2.23 Å and 4 Rb (1 at 3.00, 2 at 3.05 and 1 at 3.09 Å)"}, "shortest_distances_of_other_pairs_Å": {"Rb–Ca": 3.64, "Rb–Li": 3.72}, "lowest_mixture_of_other_formulas": [{"formula": "RbCaF3", "space_group": "Pnma", "share_of_atoms": 0.667, "formation_energy_eV_per_atom": -3.722, "structure_is_by_analogy": true}, {"formula": "RbF2", "space_group": "I4/mmm", "share_of_atoms": 0.2, "formation_energy_eV_per_atom": -2.038, "structure_is_from": "Alexandria"}, {"formula": "LiF", "space_group": "Fm-3m", "share_of_atoms": 0.133, "formation_energy_eV_per_atom": -3.171, "structure_is_from": "the Materials Project"}], "energy_above_that_mixture_meV_per_atom": 66}, "structure": {"cell": {"a": 6.102, "c": 7.53}, "sites": [["Rb", "1a", 0, 0, 0], ["Rb", "2d", "1/3", "2/3", 0.3405], ["Li", "1b", 0, 0, 0.5], ["Ca", "2d", "1/3", "2/3", 0.8233], ["F", "3e", 0.5, 0, 0], ["F", "6i", 0.159, 0.841, 0.6554]], "relaxed_in": "r²SCAN", "before_relaxation": {"source": "a calculated one from the Alexandria database", "space_group": "P-3m1", "cell": {"a": 6.218, "c": 7.658}, "sites": [["Rb", "1a", 0, 0, 0], ["Rb", "2d", "1/3", "2/3", 0.3417], ["Li", "1b", 0, 0, 0.5], ["Ca", "2d", "1/3", "2/3", 0.8263], ["F", "3e", 0.5, 0, 0], ["F", "6i", 0.1606, 0.8394, 0.6572]]}}, "notes_on_the_results": {"notes": ["Through its 6 F, Li shares corners with 6 Ca. Through its 6 F, Ca shares corners with 3 Li and 3 Ca (Ca–F–Ca 180°). That count leaves out Rb.", "The magnetic order is undecided, since the lowest states are too close to rank with confidence.", "Its Fermi level lies less than 0.1 eV below a gap of about 7.7 eV, with 1 hole between them for every 15 atoms. The crystal's carriers and moments are those of holes in its anions' p bands. A functional without exact exchange spreads such holes too far, and so can a hybrid on the same symmetric structure. A real crystal would probably trap them, on single anions or in bonds between two, and not be a magnetic metal."]}, "run_times": {"relaxation_and_ground_state": ["The learned potential PET-MAD, first guess at the structure, which DFT may not use (15 atoms): 19 s on 4 vCPUs (AMD EPYC).", "r²SCAN single point, 4 runs (15 atoms): from 12 s (36 k-points, spin-polarised) to 45 s (144 k-points, spin-polarised, light settings) on 4 vCPUs (Intel Xeon), summing to 99 s.", "r²SCAN single point, 13 runs (spin-polarised): from 12 s (30 atoms, 72 k-points, light settings) to 56 s (15 atoms, 144 k-points, light settings) on 16 vCPUs (Intel Xeon), summing to 5.7 min.", "r²SCAN relaxation (15 atoms, 144 k-points, spin-polarised, 5 steps): 13 s on 16 vCPUs (Intel Xeon).", "r²SCAN single point with band energies, 2 runs (15 atoms, 486 k-points, spin-polarised): 19 s (bands at 18 k-points) and 23 s (bands at 117 k-points) on 16 vCPUs (Intel Xeon).", "Together these used 1.9 vCPU-hours."]}}